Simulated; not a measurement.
{"formula": "MnRu5Ir6", "space_group": "Cmmm", "property": "relaxed structure and formation energy", "method": {"name": "r²SCAN", "program": "dft", "known_error": "On magnetic metals in our tests, it missed measured formation enthalpies by 0.08 eV per atom and volumes by 2% on average. Its competing phases and elements may have used any of our builds. Put on one zero, their energies agreed within 0.13 meV per atom in nine of ten, but about one magnetic run in fifty ended in another state."}, "notes": ["A learned potential took the relaxation's first steps, and DFT finished it. No distortion of lower symmetry was looked for, except any that an order of spins or orbitals brings, so the crystal may be unstable against one.", "The values with spin–orbit coupling rest on a further run, with no atom moved and the spins started along c. All the others leave it out.", "The hull is built from a list of measured and predicted phases of these elements, in the same method. Most of those were relaxed by a learned potential and then loosely by DFT, which in a few left the potential's cell as it was.", "In our tests the cohesive energies of 22 transition metals missed by 0.4 eV per atom on average, and a compound carries its elements' errors in proportion.", "The states at the Fermi level are averaged over about 0.1 eV.", "A label such as Ru1 counts that element's sites, in the structure's order.", "The formation energy is relative to antiferromagnetic δ-Mn (lower in r²SCAN than its usual form), hcp Ru and fcc Ir.", "Our list of phases has no other structure of this formula, so none was compared.", "A non-collinear magnetic order, of which none was calculated, may be lower.", "r²SCAN can give a metal moments that are too large, or that the real one lacks, and can choose the wrong order."], "structure": {"cell": {"a": 3.809, "b": 11.464, "c": 7.619}, "sites": [["Mn", "2a", 0, 0, 0], ["Ru", "2d", 0, 0, 0.5], ["Ru", "4i", 0, 0.3285, 0], ["Ru", "4j", 0, 0.3327, 0.5], ["Ir", "4l", 0, 0.5, 0.2532], ["Ir", "8n", 0, 0.1669, 0.2501]], "relaxed_in": "r²SCAN", "before_relaxation": {"source": "a calculated one from the Alexandria database", "space_group": "Cmmm", "cell": {"a": 3.834, "b": 11.505, "c": 7.678}, "sites": [["Mn", "2a", 0, 0, 0], ["Ru", "2d", 0, 0, 0.5], ["Ru", "4i", 0, 0.3314, 0], ["Ru", "4j", 0, 0.3327, 0.5], ["Ir", "4l", 0, 0.5, 0.2498], ["Ir", "8n", 0, 0.166, 0.2492]]}}, "values": {"formation_energy_eV_per_atom": -0.083, "energy_above_hull_meV_per_atom": 39, "cohesive_energy_eV_per_atom": 6.54, "band_gap_eV": 0.0, "states_at_fermi_level_per_eV_per_atom": 0.88, "unenhanced_sommerfeld_coefficient_mJ_per_K2_per_mol_of_atoms": 2.07, "density_g_per_cm3": 17.1, "volume_Å3_per_atom": 13.86, "magnetic_order": "antiferromagnetic", "kind_of_order_is_decided_in_this_method": true, "net_moment_μB_per_formula_unit": 0.0, "formation_energy_with_spin_orbit_eV_per_atom": -0.088, "band_gap_with_spin_orbit_eV": 0.0, "states_at_fermi_level_with_spin_orbit_per_eV_per_atom": 0.89, "dimensions_of_bonding": 3, "is_polar": false, "nearest_neighbours_Å": {"Ru–Ru": 2.62, "Ru–Ir": 2.66, "Mn–Ir": 2.7}, "neighbours": {"Mn": "8 Ir (4 at 2.70 and 4 at 2.71 Å) and 4 Ru at 2.74 Å [cuboctahedron]", "Ru1": "8 Ir (4 at 2.68 and 4 at 2.70 Å) and 4 Ru at 2.70 Å [cuboctahedron]", "Ru2": "2 Ru at 2.62 Å, 8 Ir (2 at 2.66, 4 at 2.69 and 2 at 2.75 Å) and 2 Mn at 2.74 Å [cuboctahedron]", "Ru3": "8 Ir at 2.69 Å and 4 Ru (2 at 2.69 and 2 at 2.70 Å) [cuboctahedron]", "Ir1": "6 Ru (2 at 2.68, 2 at 2.69 and 2 at 2.75 Å), 4 Ir at 2.70 Å and 2 Mn at 2.71 Å [cuboctahedron]", "Ir2": "7 Ru (1 at 2.66, 5 at 2.69 and 1 at 2.70 Å), 4 Ir (2 at 2.69 and 2 at 2.70 Å) and 1 Mn at 2.70 Å [cuboctahedron]"}, "shortest_distances_of_other_pairs_Å": {"Mn–Mn": 3.81}, "lowest_mixture_of_other_formulas": [{"formula": "RuIr", "space_group": "Pmma", "share_of_atoms": 0.833, "formation_energy_eV_per_atom": -0.052, "structure_is_from": "our own calculations"}, {"formula": "MnIr", "space_group": "P4/mmm", "share_of_atoms": 0.167, "formation_energy_eV_per_atom": -0.471, "structure_is_by_analogy": true}], "energy_above_that_mixture_meV_per_atom": 39}, "run_times": {"relaxation_and_ground_state": ["The learned potential PET-OMat, first guess at the structure, which DFT may not use (12 atoms): 9 s on 4 vCPUs (AMD EPYC).", "r²SCAN single point (12 atoms, 48 k-points, spin-polarised): 20 s on 4 vCPUs (Intel Xeon).", "r²SCAN single point, 10 runs (spin-polarised): from 13 s (24 atoms, 150 k-points, light settings) to 47 s (24 atoms, 160 k-points, light settings) on 16 vCPUs, summing to 4.0 min.", "r²SCAN relaxation, 3 runs (spin-polarised): from 55 s (12 atoms, 240 k-points, 6 steps) to 73 s (24 atoms, 144 k-points, 4 steps) on 16 vCPUs, summing to 3.3 min.", "r²SCAN single point with band energies (24 atoms, 324 k-points, bands at 119 k-points, spin-polarised): 51 s on 16 vCPUs (AMD EPYC).", "r²SCAN single point with density of states (24 atoms, 81 k-points, 648-point k-mesh for the density of states, spin-polarised): 33 s on 16 vCPUs (AMD EPYC).", "r²SCAN+SOC single point with density of states (24 atoms, 81 k-points, 648-point k-mesh for the density of states): 3.5 min on 16 vCPUs (AMD EPYC).", "Together these used 3.3 vCPU-hours."]}}